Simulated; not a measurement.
{"property": "binding energies and charge levels of a defect pair", "host": "cubic BN", "formula": "BN", "space_group": "F-43m", "defect": "S on a site of N next to S on a site of N", "symbol": "S_N–S_N", "method": "The defects' values and the gaps are calculated by DFT, and not measured. The main ones are the hybrid HSE06's, with PBE0's and r²SCAN's beside them where those were obtained. The program is the DFT code, a plane-wave PAW code, at 420 eV, with one mean-value k-point in each supercell. In every functional the cell is held at r²SCAN's lattice, and the host's sites and the distances between them are r²SCAN's. At each charge r²SCAN relaxed many starts in the small cell (sites, bonds made or broken, spins and random moves), and the best of those in the main cell. HSE06 then relaxed the best few at the charges that might be stable, with further starts where a carrier might settle on one atom. PBE0, whose gap is wider, relaxed HSE06's lowest states again. Charged cells have Kumagai and Oba's correction (Phys. Rev. B 89, 195205), by our own code, with the static permittivity. Band edges are the perfect crystal's in the same functional, a hybrid's from a coarse mesh plus r²SCAN's change to a fine one, and they aren't shifted to the measured gap. As a check of the size, r²SCAN's lowest structures were relaxed again in the large cell. There is no spin–orbit coupling, dispersion term or vibrational energy. Each run's spin is collinear and fixed. Open shells with no net spin were tried only on dangling bonds in a covalent crystal, or where some moments had turned over by themselves. Holes on separate anions were mostly tried only with parallel spins, so their net spin is undecided.", "known_error": "Against 60 measured levels of pairs, most of them in Si and none a deep one in an oxide, this method's HSE06 missed by 0.09 eV on average and by at most 0.42, so close levels or spins may be in the wrong order, and 14 of the 60 came out metastable or at or beyond a band's edge. Against 18 measured binding energies HSE06 missed by 0.21 eV on average and by at most 0.74, nearly always binding too strongly. Other functionals' values weren't checked against measurements. Levels in wide-gap oxides and nitrides are probably less sure, since they move with the share of exact exchange. The large cell moved about 95% of r²SCAN's levels and bindings by 0.09 eV or less, though it tends to move a layered host's further. Searching 61 defects again, with three times the random moves, found a lower state in HSE06 for 5 of them, by 0.2 to 0.5 eV, and at 7 of 183 stable charges.", "definitions": "The two parts are nearest neighbours of their kinds of site, and an interstitial lies beside its partner or on an atom beside it. A binding energy is the separate parts' energy less the pair's, so it's positive where they attract. At a fixed charge the parts share it in the cheapest way that their counted states allow, which may leave a hole (h⁺) or an electron (e⁻) to the crystal. At a given Fermi level each has its own stable charge, and electrons come and go at that level. A neutral defect is the lowest of its neutral state and its charged ones with their carriers given to the crystal, at the band's edge or self-trapped. Each charge has the lowest sites, shape and spin that were found for it, so a level may join states on unlike sites. Levels are thermodynamic. Stable charges, structures and unlabelled values are HSE06's. A level at or just beyond an edge is of a localised state, and may lie inside the real gap, above all where HSE06's is too narrow. Another functional's values are for the same charges, from its own valence band, and may lie outside its own gap. They're left out where no such state was obtained in it, or its lowest isn't counted. A state isn't counted if a carrier has over 30% of its weight spread on the far half of the atoms, so shallow, hydrogen-like levels are missing, and such a donor or acceptor shows as charged across the gap. Nor is one in which the host breaks down at an extreme charge, by joining its anions with more holes than the parts bring or by further atoms leaving their sites, though most that have a milder charge's shape do count, as do most pairs with v_O at +2. Such states weren't searched in full. A state's energy is its cell's less the perfect cell's, with its electrons exchanged at the valence band's top and no reservoir for its atoms. Its nearest atoms are in Å from its middle. An atom's moment is the spin in its share of the cell, which can be a neighbour's dangling bond's. A small v is a vacancy.", "notes_with_values_in_HSE06_unless_they_name_another_method": [], "band_gap_eV": {"HSE06": 5.79, "PBE0": 6.56, "r2SCAN": 5.0}, "binding_energies": {"at_fixed_charge": [{"reaction": "S_N(+1) + S_N(+1) → S_N–S_N(+2)", "binding_eV": {"HSE06": -0.73, "PBE0": -0.73, "r2SCAN": -0.71, "r2SCAN_in_the_large_cell": -0.67}}, {"reaction": "S_N(+1) + S_N(+1) + 2 e⁻ → S_N–S_N(0)", "binding_eV": {"HSE06": 0.57}}], "by_fermi_level_in_HSE06": [{"fermi_level": "the valence band's top", "reaction": "S_N(+1) + S_N(+1) → S_N–S_N(+2)", "binding_eV": {"HSE06": -0.73}}, {"fermi_level": "mid-gap", "reaction": "S_N(+1) + S_N(+1) → S_N–S_N(+2)", "binding_eV": {"HSE06": -0.73}}, {"fermi_level": "the conduction band's bottom", "reaction": "S_N(+1) + S_N(+1) + 2 e⁻ → S_N–S_N(0)", "binding_eV": {"HSE06": 0.57}}], "between_neutral_defects_in_HSE06": {"binding_eV": {"HSE06": 0.57}, "with_their_carriers_in_the_crystal": ["S_N(+1)"]}, "further_apart_in_r2SCAN": {"charge": 2, "about": "Some pairings beyond nearest neighbours, on the nearest pair's kinds of site, each relaxed once at its spin, with no search. A negative energy means that it's bound more strongly.", "pairings": [{"sites_apart_Å": 3.61, "energy_above_the_nearest_pair_eV": {"r2SCAN": -0.15}}]}}, "stable_charges_in_HSE06": [2, 0], "charge_transition_levels": [{"transition": "(+2/0)", "above_valence_band_eV": {"HSE06": 5.14, "PBE0": 5.53, "r2SCAN": 4.54, "r2SCAN_in_the_large_cell": 4.54}, "below_conduction_band_in_HSE06_eV": 0.65}], "levels_of_metastable_charges_between": [{"transition": "(+2/+1)", "above_valence_band_eV": {"HSE06": 5.18, "PBE0": 5.63, "r2SCAN": 4.49, "r2SCAN_in_the_large_cell": 4.5}, "below_conduction_band_in_HSE06_eV": 0.61}, {"transition": "(+1/0)", "above_valence_band_eV": {"HSE06": 5.1, "PBE0": 5.43, "r2SCAN": 4.58, "r2SCAN_in_the_large_cell": 4.59}, "below_conduction_band_in_HSE06_eV": 0.69}], "parts_alone": {"S_N": {"stable_charges_in_HSE06": [1], "charge_transition_levels": [], "levels_at_or_just_beyond_an_edge_in_HSE06": [{"transition": "(+1/-1)", "above_valence_band_eV": {"HSE06": 5.89, "PBE0": 6.27, "r2SCAN": 5.27, "r2SCAN_in_the_large_cell": 5.28}, "below_conduction_band_in_HSE06_eV": -0.09, "below_conduction_band_in_PBE0_eV": 0.29}]}}, "states": [{"method": "HSE06", "charge": 2, "stable_for_fermi_levels_eV": [0.0, 5.14], "net_spin_μB": 0, "structure": "One S lies on a 4-fold site of N, with 4 B at 1.78 to 1.80 Å. One S lies on a 4-fold site of N, with 4 B at 1.78 to 1.80 Å. Those two atoms are 2.63 Å apart.", "energy_eV": {"HSE06": -1030.727}, "of_which_Kumagai_Oba_correction_eV": 1.386, "nearest_atoms": ["S 0.93 0.00 -0.93", "S -0.93 0.00 0.93", "B 0.00 1.19 0.00", "B 1.96 1.04 -1.96", "B -1.96 1.04 1.96", "B -1.95 -1.03 -0.14", "B 1.95 -1.03 0.14", "B -0.14 -1.03 -1.95", "B 0.14 -1.03 1.95"]}, {"method": "HSE06", "charge": 1, "stable_for_fermi_levels_eV": null, "net_spin_μB": 1, "structure": "One S lies on a 4-fold site of N, with 4 B at 1.79 to 1.81 Å. One S lies on a 4-fold site of N, with 4 B at 1.76 to 1.80 Å. Those two atoms are 2.63 Å apart. No atom near it has a moment of 0.1 μB.", "energy_eV": {"HSE06": -1025.543}, "of_which_Kumagai_Oba_correction_eV": 0.482}, {"method": "HSE06", "charge": 0, "stable_for_fermi_levels_eV": [5.14, 5.79], "net_spin_μB": 0, "structure": "One S lies on a 4-fold site of N, with 4 B at 1.77 to 2.24 Å. One S lies on a 4-fold site of N, with 4 B at 1.73 to 1.79 Å. Those two atoms are 2.58 Å apart. Of the host's other atoms, these have drawn together: B–B from 2.55 to 1.63 Å. Of the host's other atoms, these have drawn apart: N–B from 1.56 to 2.07 Å.", "energy_eV": {"HSE06": -1020.44}, "of_which_Kumagai_Oba_correction_eV": 0, "nearest_atoms": ["S -0.91 0.01 -0.91", "S 0.91 -0.01 0.91", "B 0.24 -1.48 0.30", "B 0.08 1.04 -1.95", "B -1.95 -1.00 -1.94", "B -1.96 1.03 0.09", "B 1.97 -0.99 1.96", "B 1.91 1.04 -0.15", "B -0.15 1.03 1.92"], "next_state_found": {"method": "HSE06", "higher_by_eV": {"HSE06": 0.19}, "net_spin_μB": 0, "structure": "One S lies on a 4-fold site of N, with 4 B at 1.76 to 2.25 Å. One S lies on a 4-fold site of N, with 4 B at 1.75 to 1.77 Å. Those two atoms are 2.62 Å apart. Of the host's other atoms, these have drawn together: B–B from 2.55 to 1.69 Å. Of the host's other atoms, these have drawn apart: N–B from 1.56 to 2.35 Å."}}, {"method": "HSE06", "charge": -2, "stable_for_fermi_levels_eV": null, "net_spin_μB": 0, "structure": "One S lies on a 4-fold site of N, with 4 B at 1.77 to 2.23 Å. One S lies on a 4-fold site of N, with 4 B at 1.72 to 2.17 Å. Those two atoms are 2.56 Å apart. Of the host's other atoms, these have drawn together: B–B from 2.55 to 1.62 Å, B–B from 2.55 to 2.01 Å and B–B from 2.55 to 1.63 Å. Of the host's other atoms, these have drawn apart: B–N from 1.56 to 2.12 Å and B–N from 1.56 to 2.20 Å.", "energy_eV": {"HSE06": -1007.785}, "of_which_Kumagai_Oba_correction_eV": 0.513}], "search": {"charges_tried": [-2, -1, 0, 1, 2, 3, 4], "r2SCAN_relaxations_in_the_small_cell": 348, "r2SCAN_relaxations_in_the_main_cell": 26, "HSE06_relaxations": 12}, "host_crystal": {"lattice": "relaxed in r²SCAN", "primitive_cell_Å": ["1.8048 -1.8048 0.0000", "-1.8048 0.0000 -1.8048", "1.8048 1.8048 0.0000"], "atoms_Å": ["B 0.0000 0.0000 0.0000", "N 0.9024 -0.9024 -0.9024"], "static_permittivity_in_r2SCAN_xx_yy_zz": [6.9, 6.9, 6.9], "supercells": {"small": {"atoms": 96, "nearest_image_Å": 8.8}, "main": {"atoms": 216, "nearest_image_Å": 10.8, "matrix": [[-3, 0, 3], [-3, 0, -3], [-3, -6, -3]], "k_point": [0.23, -0.23, -0.25]}, "large": {"atoms": 512, "nearest_image_Å": 14.4}}}, "run_times": ["search of many r²SCAN relaxations, four at a time, in the small cell, 9 runs (96 atoms): 336 to 669 s each on 16 vCPUs (AMD EPYC).", "r²SCAN relaxation, in the main cell, 28 runs: 24 to 138 s each on 8 vCPUs (AMD EPYC).", "HSE06 band edges, in the primitive cell (2 atoms): 5 s on 32 vCPUs (AMD EPYC).", "r²SCAN band edges, in the primitive cell, 2 runs (2 atoms): 6 to 28 s each on 32 vCPUs (AMD EPYC).", "HSE06 relaxation, in the main cell, 13 runs: 4 to 11 s each on one H100.", "r²SCAN relaxation, in the large cell, 4 runs: 4 to 9 s each on one H100.", "PBE0 relaxation, in the main cell, 4 runs: 4 to 11 s each on one H100.", "PBE0 band edges, in the primitive cell (2 atoms): 5 s on 32 vCPUs (AMD EPYC)."]}